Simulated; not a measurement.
{"formula": "Na2Cu2PuS4", "space_group": "C2/m", "property": "magnetic ground state among collinear orders", "method": {"name": "r²SCAN", "program": "dft", "known_error": "On compounds of Ce, Yb and the actinides in our tests, it told rightly whether a magnet has a net moment or is an antiferromagnet in 29 of 41, and gave moments to 30 of 43 that have no magnetic order."}, "notes": ["The moments are spins alone, and a site's is that within a sphere whose radius is about 0.4 of its atom's shortest bond.", "A label such as S1 counts that element's sites, in the structure's order.", "The values with spin–orbit coupling rest on a further run, with no atom moved and the spins started along c. All the others leave it out. A small change in an actinide's spin doesn't show that the coupling matters little.", "A partly filled 5f shell has several states in r²SCAN, and a calculation can end in one that is up to 0.1 eV per atom above the lowest, with another gap and another ranking of the magnetic orders.", "The moments on plutonium are the spins alone, without the orbital moment, which opposes the spin and is usually as large or larger. The real moments on plutonium, and their order, may be quite different, or they may vanish. With five 5f electrons plutonium's real moment is about 1 μB at most, and with six it is zero, so a larger spin here doesn't mean a larger real moment.", "r²SCAN puts the filled 5f levels of plutonium too high and the empty ones too low, so the real gap may be much wider than r²SCAN's."], "caution": "Some of these results are doubtful; see the notes after them.", "structure": {"cell": {"a": 14.076, "b": 3.864, "c": 7.208, "beta": 114.01}, "sites": [["Na", "4i", 0.135, 0, 0.5635], ["Cu", "4i", 0.3173, 0, 0.0142], ["Pu", "2a", 0, 0, 0], ["S", "4i", 0.2095, 0, 0.1956], ["S", "4i", 0.4869, 0, 0.2515]], "relaxed_in": "r²SCAN", "starting_structure": "a calculated one from the Alexandria database"}, "values": {"magnetic_order": "antiferromagnetic", "kind_of_order_is_decided_in_this_method": true, "net_moment_μB_per_formula_unit": 0.0, "site_moments_μB": {"Pu": [4.15, -4.15], "S1": [0.06, -0.06]}, "with_spin_orbit": {"sizes_of_spin_moments_μB": {"Pu": 3.91}}, "without_it_on_the_same_k_points": {"sizes_of_spin_moments_μB": {"Pu": 4.15}}, "list_of_orders": [{"order": "the ground state's order (spins opposed in all of the Pu–Pu pairs at 3.86 Å, all at 7.21 Å and half at 7.30 Å)", "energy_meV_per_magnetic_atom": -7.3}, {"order": "spins opposed in all of the Pu–Pu pairs at 3.86 Å, none at 7.21 Å and half at 7.30 Å", "energy_meV_per_magnetic_atom": -4.6}, {"order": "spins opposed in none of the Pu–Pu pairs at 3.86 Å, all at 7.21 Å and none at 7.30 Å", "energy_meV_per_magnetic_atom": -1.9}, {"order": "parallel spins", "energy_meV_per_magnetic_atom": 0}]}, "ground_state": {"method": "r²SCAN", "program": "dft", "energy_above_hull_meV_per_atom": 0}, "notes_on_the_results": {"notes": ["By their coarse meshes of k-points, the list's energies can be several meV off.", "Spins are opposed in all of the Pu–Pu pairs at 3.86 Å. The spins form alternating (1 1 −1) layers, 3.4 Å apart.", "This is the lowest state found from six collinear starts. The list's distances and energies, per Pu, are from rougher runs with fewer k-points, on the structure relaxed from parallel spins. With the full k-points, and relaxed only where that promised a gain, this state lies 7.4 meV per Pu below parallel spins. Relaxing this order promised next to no gain, so its structure is the one to which the parallel start relaxed. The list leaves out further states, from +4.7 up."]}}